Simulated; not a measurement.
{"formula": "Ge3N4", "space_group": "Fd-3m", "property": "the elastic constants, and the bulk, shear and Young's moduli", "method": {"name": "small strains, starting from the crystal as relaxed in r²SCAN", "program": "our DFT code", "run_in": "r²SCAN", "as_run": ["Our DFT code strained the relaxed crystal, in r²SCAN."], "in_general": "The cell is strained slightly along each independent direction, its atoms are relaxed, and the elastic constants are read from the stresses, in the ground state's own method and magnetic order. The moduli are Hill's means for a dense polycrystal at 0 K. They say how a perfect crystal gives at first, and nothing of when it yields or breaks. Our DFT code, VASP or ABINIT gives the forces and stresses, and our own scripts fit the constants to them. Outside our DFT code they also relax the atoms, and they correct VASP's stress for its cutoff."}, "notes": ["Our DFT code strained the relaxed crystal, in r²SCAN."], "structure": {"origin_choice": 2, "cell": {"a": 8.215}, "sites": [["Ge", "8a", 0.125, 0.125, 0.125], ["Ge", "16d", 0.5, 0.5, 0.5], ["N", "32e", 0.2581, 0.2581, 0.2581]], "relaxed_in": "r²SCAN", "starting_structure": "a calculated one from the Materials Project"}, "values": {"bulk_modulus_in_GPa": 247, "shear_modulus_in_GPa": 182, "Young's_modulus_in_GPa": 438}, "notes_on_the_results": {"notes": ["Elastic constants in GPa (atoms relaxed under strains of about 1%): C₁₁ = 404, C₁₂ = 169, C₄₄ = 244.", "A polycrystal, by Hill's mean: bulk modulus 247 GPa, shear modulus 182 GPa, Young's modulus 438 GPa, Poisson's ratio 0.20."]}, "run_times": {"this_calculation": ["Our DFT code, r²SCAN relaxation in a fixed cell for the elastic constants, 2 runs (14 atoms, 5×5×5 k-mesh): 9 s (5 steps) and 13 s (4 steps) on 16 vCPUs (AMD EPYC)."]}}